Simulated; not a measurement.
{"formula": "Rb3Tl3CdBr8", "space_group": "R-3m", "property": "Bader charges", "method": {"name": "r²SCAN+rVV10, with Bader's analysis of the density", "program": "our DFT code", "known_error": "In our tests on over 100 crystals, our DFT code's and VASP's mean charges of an element differed by 0.01 e in the median, and by about 0.3 e at most, in perchlorates, where our DFT code's match a calculation with all the electrons."}, "notes": ["Sites are numbered by element in the order of the structure's list, and are given only where an element's atoms differ by 0.05 e or more.", "A Bader charge is not an oxidation state: in a salt it's usually smaller, and in an alloy it also counts how the atoms share the space.", "Our own script averages the atoms' charges, and gives any maximum of the density on a bond between two like atoms of a non-metal or metalloid to those atoms.", "The values leave out spin–orbit coupling.", "The remaining notes are on the crystal's structure and ground state.", "Without spin–orbit coupling, the gap in r²SCAN+rVV10 of a halide of Tl or Pb is typically about 10% too narrow."], "structure": {"cell": {"a": 9.495, "c": 22.626}, "sites": [["Rb", "9d", 0.5, 0, 0.5], ["Tl", "9e", 0.5, 0, 0], ["Cd", "3b", 0, 0, 0.5], ["Br", "6c", 0, 0, 0.2522], ["Br", "18h", 0.1395, 0.8605, 0.5722]], "relaxed_in": "r²SCAN+rVV10", "starting_structure": "a calculated one from the Alexandria database"}, "values": {"mean_charges_e": {"Rb": 0.84, "Tl": 0.68, "Cd": 1.1, "Br": -0.71}, "charges_of_unlike_sites_e": {"Br1": -0.75, "Br2": -0.69}, "mean_basin_volumes_Å3": {"Rb": 28.7, "Tl": 33.6, "Cd": 17.5, "Br": 40.9}}, "ground_state": {"method": "r²SCAN+rVV10", "program": "our DFT code", "energy_above_hull_meV_per_atom": 51, "magnetic_order": "none"}, "notes_on_the_results": {"notes": ["The basins leave out 10% of the cell, where the density is under 0.001 electrons per bohr³."]}, "run_times": {"this_property": ["Our DFT code, r²SCAN+rVV10 single point with Bader charges (15 atoms, 4×4×4 k-mesh): 36 s on 4 vCPUs (Intel Xeon)."]}}